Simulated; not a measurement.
{"formula": "Ga7Te10", "space_group": "R32", "property": "surface energy and band edges", "of": {"face": "(0 1 -1 2)", "terminations": ["2 Te, with 2 Ga at 0.62 Å beneath it as cut", "2 Ga, with Te at 0.23 Å beneath it as cut"]}, "method": {"name": "r²SCAN+rVV10 on a slab, with HSE06 for the band edges that are marked so", "program": "dft", "known_error": "In our tests on ten faces, ionisation energies were on average 0.4 eV off in HSE06 and 0.8 in r²SCAN, and up to 1.1 and 1.7 too low (MgO), and seven faces' affinities 0.3 and 0.4 eV off on average, and up to 0.9 and 1.2; the surface energy is untested."}, "notes": ["The band edges given are the crystal's own.", "The surface stress is rough: in our test on one face of a metal, it went from 0.8 to 1.9 N/m with the mesh and the thickness.", "The cut breaks 4.1 Ga–Te (2.56 to 2.67 Å) and 0.7 Ga–Ga (2.47 Å) bonds per nm², for the two new faces together.", "The slab's two sides differ, so its energy and stress are their means, and any pair of numbers is in the order of the terminations.", "The slab is bare and stoichiometric. A learned potential (PET-OMat) chose its cut and starting positions, from which r²SCAN+rVV10 relaxed it, with its middle held. A reconstruction may have been missed.", "The values leave out spin–orbit coupling.", "The remaining notes are on the crystal's structure and ground state.", "Without spin–orbit coupling, a narrow gap in r²SCAN+rVV10 of a compound of Sb, Te, Hg or Tl can be too wide as well as too narrow."], "caution": "Some of these results are doubtful; see the notes after them.", "structure": {"cell": {"a": 14.389, "c": 17.886}, "sites": [["Ga", "6c", 0, 0, 0.069], ["Ga", "18f", 0.0042, 0.4166, 0.7488], ["Ga", "18f", 0.0787, 0.1929, 0.2691], ["Te", "6c", 0, 0, 0.332], ["Te", "9d", 0.5872, 0, 0], ["Te", "9e", 0.1717, 0, 0.5], ["Te", "18f", 0.0316, 0.4665, 0.3954], ["Te", "18f", 0.0532, 0.8621, 0.1279]], "relaxed_in": "r²SCAN+rVV10", "starting_structure": "a measured one from the Crystallography Open Database", "slab": {"atoms": 102, "thickness_A": 21.8, "surface_cell": {"a": 10.23, "b": 14.39, "gamma": 90.0}}}, "values": {"mean_surface_energy_J_per_m2": 0.56, "ionisation_energy_eV": [5.29, 4.87], "electron_affinity_eV": [4.14, 3.72], "ionisation_energy_hse06_eV": [5.55, 5.09], "electron_affinity_hse06_eV": [3.97, 3.51], "work_function_eV": [4.55, 4.13], "mean_tensile_surface_stress_averaged_over_directions_N_per_m": -0.1, "outer_atoms_move_out_from_slab_middle_A": [{"Te": {"least": -0.26, "greatest": 0.53}}, {"Ga": {"least": -0.58, "greatest": -0.31}}]}, "ground_state": {"method": "r²SCAN+rVV10", "program": "dft", "energy_above_hull_meV_per_atom": 0, "magnetic_order": "none"}, "notes_on_the_results": {"notes": ["Relaxing forms new Te–Te bonds of 2.76 Å.", "It moves Ga atoms by up to 1.5 Å, so the values are of a face that has rearranged, and may no longer end as it was cut.", "The slab has no gap, because its faces have states of their own or charge passes between them. Moments or a larger reconstruction could open a gap and lower the energy.", "HSE06 was run on a mesh that is coarse for a slab with no gap, so its band edges are less sure.", "Another cut of this face gives 0.57 J/m².", "Another cut of this face, which the learned potential puts about as low or lower, wasn't calculated to the end or failed a check."]}, "run_times": {"this_property": ["The learned potential PET-OMat, first guess at the structure, which DFT may not use (34 atoms): 12 s on 4 vCPUs (AMD EPYC).", "The learned potential PET-OMat, screening and relaxations of candidate slabs, 4 runs: from 69 s (at most 128 atoms, 1 face) to 5.1 min (at most 128 atoms, 10 faces) on 16 vCPUs (AMD EPYC), summing to 12 min.", "r²SCAN+rVV10 single point, 27 runs: from 20 s (34 atoms, 16 k-points) to 12 min (102 atoms, 36 k-points, cell with vacuum) on 16 vCPUs (AMD EPYC), summing to 1.8 h.", "r²SCAN+rVV10 single point, 3 runs: from 44 s (34 atoms, 12 k-points) to 3.8 min (68 atoms, 6 k-points, cell with vacuum) on 4 vCPUs, summing to 6.4 min.", "r²SCAN+rVV10 relaxation in a fixed cell, 12 runs (cell with vacuum): from 2.2 min (68 atoms, 4 k-points, 8 steps) to 8.8 min (102 atoms, 6 k-points, 9 steps) on 16 vCPUs, summing to 60 min.", "r²SCAN+rVV10 single point with band energies, 4 runs: from 23 s (34 atoms, 3×3×3 k-mesh, bands at 1 k-point) to 14 min (102 atoms, 24 k-points, bands at 14 k-points, cell with vacuum) on 16 vCPUs (AMD EPYC), summing to 24 min.", "r²SCAN+rVV10 single point with band energies (34 atoms, 2×2×2 k-mesh, bands at 1 k-point): 21 s on 4 vCPUs (AMD EPYC).", "HSE06 single point with band energies (34 atoms, 2×2×2 k-mesh, bands at 2 k-points): 2.7 min on 32 vCPUs (AMD EPYC).", "HSE06 single point, 3 runs (68 atoms, cell with vacuum): from 80 min (2 k-points) to 4.5 h (4 k-points) on 32 vCPUs (Intel Xeon), summing to 8.7 h.", "Together these used 335 vCPU-hours.", "These runs were for 6 cuts of its faces together."]}}